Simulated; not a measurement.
{"title": "Selective deposition: H₂ [hydrogen] on what Ru(PhEt)(Et-chd) [(1-ethyl-1,4-cyclohexadiene)(ethylbenzene)ruthenium] leaves on TiN(111), with a full layer of O in the places of the next N, and H on one O in three", "notation": "A star marks what is bound to the surface. ·H marks a molecule or ligand that has taken up a hydrogen. PhEt is ethylbenzene and Et-chd is 1-ethyl-1,4-cyclohexadiene. Where an atom is called the face's, it may be the fragment's.", "series": [{"series": "Selective deposition: H₂ [hydrogen] on what Ru(PhEt)(Et-chd) [(1-ethyl-1,4-cyclohexadiene)(ethylbenzene)ruthenium] leaves on each surface", "what_changes": "the surface"}, {"series": "Selective deposition: H₂ [hydrogen] on what each precursor leaves on TiN(111), with a full layer of O in the places of the next N, and H on one O in three", "what_changes": "the precursor"}, {"series": "Selective deposition: each co-reactant on what Ru(PhEt)(Et-chd) [(1-ethyl-1,4-cyclohexadiene)(ethylbenzene)ruthenium] leaves on TiN(111), with a full layer of O in the places of the next N, and H on one O in three", "what_changes": "the co-reactant"}], "method": {"slab": "The slab was cut from the bulk crystal, with 7 atomic layers, of which 4 are Ti. The lowest 3 are held at the bulk's places. A held layer of O covers its back. It carries the product of the fastest first reaction that was found, Ru(PhEt)(Et-chd) → Ru(PhEt)* + Et-chd, with further changes of bonds. For this record DFT relaxed all but the 48 held atoms of the slab's 131 (RuTi₄₈C₈H₁₄N₃₆O₂₄), in a periodic cell of 10.35 by 10.35 Å at 120° (0.93 nm²) that is 30 Å high.", "dft": "Plane-wave PAW DFT, with a cutoff of 540 eV (around which the plane waves fade out), a 3×3 mesh of k-points shifted from Γ by 0.5 and 0.5 of a step, Gaussian smearing of 0.2 eV and a dipole correction. Each gas is one molecule in a box, at the same cutoff. Structures were converged on r²SCAN+rVV10's own forces, to 0.03 eV/Å unless a doubt says otherwise, by our optimiser, in which a learned potential only chooses the next point. Each energy is then a single point with a search for lower electronic states, magnetic ones included. The values in optB88-vdW, rev-vdW-DF2 and RPBE are such single points on r²SCAN+rVV10's structures, and not those methods' own minima or saddles. RPBE has no dispersion term, so can put a state that dispersion binds, as it does a large adsorbed molecule, far too high.", "search_for_poses": "The bound state is the lowest unreacted one that the searches for reactions met, so only places near the reacting sites were tried.", "search_for_reactions": "The sorts of reaction were chosen by rule, from the molecule's groups and the face's sites. Each was searched with the potential PET-MAD (PET-MAD-S 1.6, learned from r²SCAN without spin), with D3(BJ) added, from many docked starts at a few sites of each kind, by climbing from half-made bonds and by driving them. DFT followed the likeliest paths of the likeliest sorts, going by their tops and by how firmly their products are held. A product is its own path's, and a lower one may lie at another site. A saddle has a negative curvature in DFT, and was followed down on both sides. No barrier was searched for between the gas, the bound state and a path's own start, unless its outcome or doubts say so. A lower path, or another reaction altogether, may exist.", "warnings": "The optimiser's points go through the program's interface for dynamics, which can warn of a trajectory's energy whenever the search jumps to an unrelated structure. A real change of electronic state at a given structure shows against its single point, and is then listed as a doubt.", "states": "All of these are r²SCAN+rVV10's, unless a key names another method. An atom's number is its place in the cell, and a bonded neighbour is any atom within about 1.3 times the sum of the covalent radii, which at a saddle can be a mere contact. Energies count from the surface before the step, with any arriving gas far away. An imaginary wavenumber is from DFT's curvature along a direction that the optimiser's model gave, so its size is a lower limit. Atoms' moments are Hirshfeld's. Where a molecule has no bound empty level, its LUMO is a state of its box. A d band's centre is taken from 10 eV below the Fermi level to 5 eV above. The dipole is the whole cell's, and is positive where its positive end is on top. Lists of vibrations hold the other atoms still, and so can give a smaller imaginary one. Positions are those of the molecule and the atoms that hold it, with the vacuum along +z."}, "known_errors": ["This method's transition states missed our check against measurements: r²SCAN+rVV10 put 18 of 19, mostly of small molecules on silicon and metals, lower against the gas than experiments do, and was off by 0.38 eV on average (76% of their mean size, or 3.7 decades in a rate at 250 °C), and rev-vdW-DF2 by 0.30 eV (59%). A second check judged r²SCAN+rVV10's mean errors by pass marks that we fixed beforehand. Its measurements are mostly of small molecules, and its desorptions mostly of weakly bound ones, near 200 K. The 55 free-energy barriers to desorption from metals were 22% off, mostly too high, which passes, but is no better than guessing one value for all (rev-vdW-DF2 was 30% off, mostly too low, and misses). Without Au and Ag r²SCAN+rVV10's error is 32%, which would miss. The 31 on bare oxides and graphite were 18% off, which passes (rev-vdW-DF2 was 29% off, and misses). The 20 prefactors of desorption were 1.5 decades off, mostly too high, which only just passes, but is no better than guessing one value for all. The 16 free-energy barriers to a first reaction on metals were 26% off, mostly too low, which misses (rev-vdW-DF2 was 26% off, mostly too low, and misses). The 14 free-energy barriers to a layer's decomposition on metals were 51% off, mostly too high, which misses, and is no better than guessing one value for all (rev-vdW-DF2 was 50% off, and misses). The worst was four times too high, in a perfect layer that left its fragments no free site, and 3 more layers gave no value. The 10 chances that a precursor reacts at a collision were 4.2 decades off, too high in 8, which misses, and is no better than guessing one value for all (rev-vdW-DF2 was 4.0 decades off, too high in 8, and misses). About half of those references are our estimates from the dose that saturates a face, whereas the calculation is for its best site. The 12 chances that H₂ or CH₄ reacts at a collision with a metal were 1.6 decades off, too high in 12, which passes (rev-vdW-DF2 was 1.0 decades off, too high in 10, and passes). The 43 full layers' densities were 27% off, which misses. On metals the outcome was right for 42 of 43 molecules that react on heating, and 18 of 27 that leave whole, which misses. Another 5 of its slowest cases hadn't ended. No rate was checked for a precursor of Mo, Ru or Hf, on a native oxide, or for any precursor on a layer.", "In r²SCAN+rVV10, 39 bound states moved by 0.02 eV on average (1% of the binding), and by 0.2 eV at most. The tops of 34 fastest reactions moved by 0.11 eV (11% of the barrier): four were lower by 0.1 to 0.5 eV, and three were higher, the worst by 0.8 and 1.2 eV. Once a slower reaction's top fell by 0.5 eV, which made it the fastest. Both searches share their potentials and their rules for sites, so they can miss the same path.", "Outside the rates, energies are electronic ones, extrapolated to no smearing, with no zero-point, thermal or entropy terms and no spin–orbit coupling. They hold for this slab and coverage, and the slab's size wasn't varied for this case.", "The face is one ideal slab, without steps, defects or impurities other than any that its description names, and it carries one such molecule in each cell.", "These are calculated steps on ideal slabs, and no forecast of whether or where a film grows, even where the methods agree. A rule that we built on such steps called 22 of 50 published cases of selective deposition rightly (44%), where always saying “no selectivity” gets 25.", "Our oxidised TiN ends in a closed, ordered layer, in which each O is bonded to three Ti, with no terminal OH or open Ti. In r²SCAN+rVV10 at 250 °C, eight inhibitors reacted 3 to 26 decades more slowly on it than on our amorphous TiO₂, so a real, disordered oxide on TiN may be far more reactive."], "binding": {"value": {"quantity": "adsorption energy, which is negative where it binds. With its sign turned it's the barrier to desorption, if none lies in the way of adsorption", "eV": {"r²SCAN+rVV10": -0.49, "optB88-vdW": -0.36, "rev-vdW-DF2": -0.38, "RPBE": -0.15}, "agreement": "The slab's 3 methods with dispersion agree on the sign, and span 0.13 eV, or 27% of r²SCAN+rVV10's value. RPBE, without dispersion, has the same sign as r²SCAN+rVV10."}, "held_by": "2 bonds between its H and the face's Ru", "shortest_distances_Å": {"its H to the face's Ru": 1.69}, "its_most_stretched_bond": "H–H, by 21%", "states": {"the surface alone": {"bonded_neighbours_Å": {"Ru113": "H97 1.56, C121 2.11, C116 2.13, C117 2.15, C120 2.16, C119 2.43, C118 2.44, O95 2.18, O91 2.21"}, "bader_charges_e": {"Ru113": 0.87}, "work_function_eV": 2.82, "d_band_centres_from_the_fermi_level_eV": {"Ru113": -1.84}, "dipole_e_Å": 1.59}, "the free molecule": {"bonded_neighbours_Å": {"H132": "H133 0.74", "H133": "H132 0.74"}, "bader_charges_e": {"H132": 0.0, "H133": 0.0}, "homo_lumo_gap_eV": {"r²SCAN+rVV10": 10.91}}, "the bound molecule": {"bonded_neighbours_Å": {"Ru113": "H97 1.58, H132 1.69, H133 1.70, O95 2.13, C120 2.16, C121 2.18, C116 2.23, C117 2.25, C118 2.35, C119 2.36", "H132": "H133 0.90, Ru113 1.69", "H133": "H132 0.90, Ru113 1.70"}, "bader_charges_e": {"Ru113": 0.78, "H132": 0.05, "H133": 0.0, "sum over the atoms from the gas": 0.05}, "work_function_eV": 2.2, "dipole_e_Å": 1.91}}, "vibrations": {"method": "r²SCAN+rVV10, harmonic, with imaginary wavenumbers written as negative", "moving_atoms": "H2", "zero_point_energy_less_the_reactants_eV": 0.18, "wavenumbers_per_cm": [2537, 1878, 1086, 714, 602, 447]}, "positions_Å": "Ru113 2.47 10.43 17.51; H132 0.90 10.96 17.20; H133 0.85 10.06 17.14"}, "reactions": [{"sort": "displacement of the fragment's PhEt", "equation": "RuH(PhEt)* + H₂ → RuH(H₂)* + PhEt, with the co-reactant's H–H bond parted", "reacting_bonds": {"where_the_path's_search_began": "at the grafted Ru", "bonds_to_form": ["Ru113–H133"], "bonds_to_break": ["Ru113–C116", "Ru113–C117", "Ru113–C118", "Ru113–C119", "Ru113–C120", "Ru113–C121"], "pairs_that_the_search_drew_together": ["Ru113–H132"], "bonds_free_to_break_or_stay": ["H132–H133"]}, "outcome": "Three saddles were found on the path. The product has a lower form, which a learned potential found and DFT relaxed, and the way to it wasn't calculated.", "values": [{"quantity": "barrier, from the bound molecule to the highest saddle", "eV": {"r²SCAN+rVV10": 1.37, "optB88-vdW": 1.17, "rev-vdW-DF2": 1.29, "RPBE": 1.01}, "agreement": "The slab's 3 methods with dispersion span 0.20 eV, or 15% of r²SCAN+rVV10's value."}, {"quantity": "energy of the highest saddle, from the reactants apart", "eV": {"r²SCAN+rVV10": 0.87, "optB88-vdW": 0.81, "rev-vdW-DF2": 0.91, "RPBE": 0.87}, "agreement": "The slab's 3 methods with dispersion agree on the sign, and span 0.10 eV, or 11% of r²SCAN+rVV10's value. RPBE, without dispersion, has the same sign as r²SCAN+rVV10."}, {"quantity": "reaction energy with all the products on the surface, from the reactants apart", "eV": {"r²SCAN+rVV10": -0.09, "optB88-vdW": -0.06, "rev-vdW-DF2": 0.05, "RPBE": 0.23}, "agreement": "The slab's 3 methods with dispersion disagree on the sign, and span 0.14 eV, about a value near zero. RPBE, without dispersion, has the opposite sign to r²SCAN+rVV10."}, {"quantity": "reaction energy with the by-product in the gas, from the reactants apart", "eV": {"r²SCAN+rVV10": 1.25, "optB88-vdW": 1.28, "rev-vdW-DF2": 1.22, "RPBE": 0.21}, "agreement": "The slab's 3 methods with dispersion agree on the sign, and span 0.06 eV, or 5% of r²SCAN+rVV10's value. RPBE, without dispersion, has the same sign as r²SCAN+rVV10."}, {"quantity": "the same, with the product in its settled form", "eV": {"r²SCAN+rVV10": 1.12, "optB88-vdW": 1.17, "rev-vdW-DF2": 1.11, "RPBE": 0.12}, "agreement": "The slab's 3 methods with dispersion agree on the sign, and span 0.06 eV, or 5% of r²SCAN+rVV10's value. RPBE, without dispersion, has the same sign as r²SCAN+rVV10."}, {"quantity": "desorption energy of the by-product, which includes the surface's relaxation afterwards, with no barrier searched for", "eV": {"r²SCAN+rVV10": 1.34, "optB88-vdW": 1.34, "rev-vdW-DF2": 1.17, "RPBE": -0.02}, "agreement": "The slab's 3 methods with dispersion agree on the sign, and span 0.17 eV, or 13% of r²SCAN+rVV10's value."}], "states": [{"state": "the path's start", "is": "a minimum", "energy_eV": -0.11, "lengths_Å": {"Ru113–H133": 5.12, "Ru113–C116": 2.12, "Ru113–C117": 2.13, "Ru113–C118": 2.16, "Ru113–C119": 2.39, "Ru113–C120": 2.37, "Ru113–C121": 2.13, "Ru113–H132": 5.47, "H132–H133": 0.75}, "bonded_neighbours_Å": {"Ru113": "H97 1.57, C116 2.12, C117 2.13, C121 2.13, C118 2.16, C120 2.37, C119 2.39, O96 2.18, O95 2.24", "C116": "C121 1.42, C117 1.43, C115 1.50, Ru113 2.12", "C117": "H127 1.08, C118 1.42, C116 1.43, Ru113 2.13", "C118": "H128 1.08, C117 1.42, C119 1.43, Ru113 2.16", "C119": "H129 1.08, C120 1.38, C118 1.43, Ru113 2.39", "C120": "H130 1.08, C119 1.38, C121 1.43, Ru113 2.37", "C121": "H131 1.09, C116 1.42, C120 1.43, Ru113 2.13", "H132": "H133 0.75", "H133": "H132 0.75"}, "bader_charges_e": {"Ru113": 0.89, "C116": -0.06, "C117": -0.09, "C118": -0.1, "C119": -0.04, "C120": -0.04, "C121": -0.11, "H132": -0.05, "H133": 0.05, "sum over the atoms from the gas": 0.0}, "work_function_eV": 2.95, "dipole_e_Å": 1.53, "other_bonds_since_the_reactants": "O96–Ru113 formed, and O91–Ru113 parted"}, {"state": "saddle 1", "is": "a saddle", "energy_eV": 0.87, "lengths_Å": {"Ru113–H133": 2.79, "Ru113–C116": 2.71, "Ru113–C117": 2.16, "Ru113–C118": 2.22, "Ru113–C119": 2.96, "Ru113–C120": 3.37, "Ru113–C121": 3.22, "Ru113–H132": 2.65, "H132–H133": 0.75}, "angles_deg": {"C116–Ru113–H133": 71, "C117–Ru113–H133": 103, "C118–Ru113–H133": 118, "C119–Ru113–H133": 97, "C120–Ru113–H133": 74, "C121–Ru113–H133": 61, "H132–H133–Ru113": 72}, "imaginary_wavenumber_per_cm": 141, "bonded_neighbours_Å": {"Ru113": "H97 1.55, O95 2.10, O96 2.13, C117 2.16, C118 2.22", "C116": "C121 1.38, C117 1.43, C115 1.50", "C117": "H127 1.08, C118 1.42, C116 1.43, Ru113 2.16", "C118": "H128 1.09, C117 1.42, C119 1.43, Ru113 2.22", "C119": "H129 1.09, C120 1.37, C118 1.43", "C120": "H130 1.08, C119 1.37, C121 1.41", "C121": "H131 1.09, C116 1.38, C120 1.41", "H132": "H133 0.75", "H133": "H132 0.75"}, "bader_charges_e": {"Ru113": 0.87, "C116": -0.04, "C117": -0.08, "C118": -0.1, "C119": -0.02, "C120": -0.01, "C121": -0.03, "H132": -0.02, "H133": 0.01}, "work_function_eV": 3.26, "dipole_e_Å": 1.36, "other_bonds_since_the_reactants": "O96–Ru113 formed"}, {"state": "intermediate 1", "is": "a minimum", "energy_eV": -0.2, "lengths_Å": {"Ru113–H133": 1.63, "Ru113–C116": 3.1, "Ru113–C117": 2.24, "Ru113–C118": 2.21, "Ru113–C119": 3.06, "Ru113–C120": 3.68, "Ru113–C121": 3.69, "Ru113–H132": 1.62, "H132–H133": 0.97}, "bonded_neighbours_Å": {"Ru113": "H97 1.55, H132 1.62, H133 1.63, O96 2.10, O95 2.21, C118 2.21, C117 2.24", "C116": "C121 1.37, C117 1.44, C115 1.50", "C117": "H127 1.08, C118 1.42, C116 1.44, Ru113 2.24", "C118": "H128 1.08, C117 1.42, C119 1.42, Ru113 2.21", "C119": "H129 1.09, C120 1.37, C118 1.42", "C120": "H130 1.08, C119 1.37, C121 1.42", "C121": "H131 1.09, C116 1.37, C120 1.42", "H132": "H133 0.97, Ru113 1.62", "H133": "H132 0.97, Ru113 1.63"}, "bader_charges_e": {"Ru113": 0.85, "C116": -0.01, "C117": -0.07, "C118": -0.1, "C119": -0.02, "C120": -0.02, "C121": -0.02, "H132": 0.01, "H133": -0.02}, "work_function_eV": 3.32, "dipole_e_Å": 1.34, "other_bonds_since_the_reactants": "O96–Ru113 formed"}, {"state": "saddle 2", "is": "a saddle", "energy_eV": 0.15, "lengths_Å": {"Ru113–H133": 1.62, "Ru113–C116": 2.84, "Ru113–C117": 2.39, "Ru113–C118": 2.85, "Ru113–C119": 3.62, "Ru113–C120": 3.92, "Ru113–C121": 3.57, "Ru113–H132": 1.61, "H132–H133": 1.01}, "angles_deg": {"C116–Ru113–H133": 67, "C117–Ru113–H133": 97, "C118–Ru113–H133": 105, "C119–Ru113–H133": 88, "C120–Ru113–H133": 68, "C121–Ru113–H133": 57, "H132–H133–Ru113": 71}, "imaginary_wavenumber_per_cm": 80, "bonded_neighbours_Å": {"Ru113": "H97 1.56, H132 1.61, H133 1.62, O96 2.08, O95 2.21, C117 2.39", "C116": "C121 1.40, C117 1.41, C115 1.50", "C117": "H127 1.08, C118 1.41, C116 1.41, Ru113 2.39", "C118": "H128 1.09, C119 1.39, C117 1.41", "C119": "H129 1.09, C120 1.39, C118 1.39", "C120": "H130 1.08, C121 1.39, C119 1.39", "C121": "H131 1.09, C120 1.39, C116 1.40", "H132": "Ru113 1.61", "H133": "Ru113 1.62"}, "bader_charges_e": {"Ru113": 0.82, "C116": -0.01, "C117": -0.09, "C118": -0.06, "C119": -0.04, "C120": 0.0, "C121": -0.02, "H132": 0.0, "H133": -0.04}, "work_function_eV": 2.99, "dipole_e_Å": 1.51, "other_bonds_since_the_reactants": "O96–Ru113 formed"}, {"state": "intermediate 2", "is": "a minimum", "energy_eV": -0.24, "lengths_Å": {"Ru113–H133": 1.55, "Ru113–C116": 2.23, "Ru113–C117": 2.25, "Ru113–C118": 3.18, "Ru113–C119": 3.8, "Ru113–C120": 3.71, "Ru113–C121": 3.04, "Ru113–H132": 1.6, "H132–H133": 1.77}, "bonded_neighbours_Å": {"Ru113": "H133 1.55, H132 1.60, H97 1.62, O96 2.11, O91 2.24, C116 2.23, C117 2.25", "C116": "C117 1.43, C121 1.44, C115 1.52, Ru113 2.23", "C117": "H127 1.09, C116 1.43, C118 1.43, Ru113 2.25", "C118": "H128 1.09, C119 1.37, C117 1.43", "C119": "H129 1.09, C118 1.37, C120 1.42", "C120": "H130 1.08, C121 1.36, C119 1.42", "C121": "H131 1.09, C120 1.36, C116 1.44", "H132": "H97 1.00, Ru113 1.60", "H133": "Ru113 1.55"}, "bader_charges_e": {"Ru113": 0.85, "C116": -0.05, "C117": -0.1, "C118": -0.06, "C119": -0.04, "C120": 0.0, "C121": -0.03, "H132": 0.01, "H133": -0.07}, "work_function_eV": 3.25, "dipole_e_Å": 1.37, "other_bonds_since_the_reactants": "O96–Ru113 and H97–H132 formed"}, {"state": "saddle 3", "is": "a saddle", "energy_eV": 0.42, "lengths_Å": {"Ru113–H133": 1.63, "Ru113–C116": 3.47, "Ru113–C117": 3.7, "Ru113–C118": 4.67, "Ru113–C119": 5.31, "Ru113–C120": 5.13, "Ru113–C121": 4.27, "Ru113–H132": 1.6, "H132–H133": 1.02}, "angles_deg": {"C116–Ru113–H133": 82, "C117–Ru113–H133": 104, "C118–Ru113–H133": 111, "C119–Ru113–H133": 102, "C120–Ru113–H133": 87, "C121–Ru113–H133": 76, "H132–H133–Ru113": 70}, "imaginary_wavenumber_per_cm": 44, "bonded_neighbours_Å": {"Ru113": "H97 1.57, H132 1.60, H133 1.63, O96 2.06, O95 2.19, O91 2.35", "C116": "C121 1.40, C117 1.40, C115 1.50", "C117": "H127 1.09, C118 1.39, C116 1.40", "C118": "H128 1.08, C117 1.39, C119 1.39", "C119": "H129 1.08, C120 1.39, C118 1.39", "C120": "H130 1.08, C121 1.39, C119 1.39", "C121": "H131 1.09, C120 1.39, C116 1.40", "H132": "Ru113 1.60", "H133": "Ru113 1.63"}, "bader_charges_e": {"Ru113": 0.81, "C116": -0.04, "C117": -0.05, "C118": -0.04, "C119": -0.04, "C120": -0.01, "C121": -0.03, "H132": 0.0, "H133": -0.06}, "work_function_eV": 3.43, "dipole_e_Å": 1.28, "other_bonds_since_the_reactants": "O96–Ru113 formed"}, {"state": "the path's end", "is": "a minimum", "energy_eV": -0.09, "lengths_Å": {"Ru113–H133": 1.57, "Ru113–C116": 3.57, "Ru113–C117": 4.01, "Ru113–C118": 5.3, "Ru113–C119": 5.11, "Ru113–C120": 4.93, "Ru113–C121": 4.65, "Ru113–H132": 1.56, "H132–H133": 1.46}, "bonded_neighbours_Å": {"Ru113": "H132 1.56, H133 1.57, H97 1.58, H125 1.79, O96 2.09, O91 2.28, O95 2.32, C115 2.52", "C116": "C117 1.39, C121 1.40, C115 1.51", "C117": "H127 1.09, C118 1.39, C116 1.39", "C118": "H128 1.08, C117 1.39, C119 1.39", "C119": "H129 1.08, C118 1.39, C120 1.39", "C120": "H130 1.08, C119 1.39, C121 1.39", "C121": "H131 1.09, C120 1.39, C116 1.40", "H132": "Ru113 1.56", "H133": "Ru113 1.57"}, "bader_charges_e": {"Ru113": 0.8, "C116": -0.05, "C117": -0.02, "C118": 0.0, "C119": 0.01, "C120": 0.0, "C121": -0.06, "H132": 0.0, "H133": -0.11}, "work_function_eV": 3.42, "dipole_e_Å": 1.28, "other_bonds_since_the_reactants": "O96–Ru113, Ru113–C115 and Ru113–H125 formed"}, {"state": "the surface after the step", "is": "a minimum", "lengths_Å": {"Ru113–H133": 1.58, "Ru113–H132": 1.55, "H132–H133": 1.45}, "bonded_neighbours_Å": {"Ru113": "H132 1.55, H97 1.58, H133 1.58, O96 2.06, O95 2.28, O91 2.28", "H132": "Ru113 1.55", "H133": "Ru113 1.58"}, "bader_charges_e": {"Ru113": 0.77, "H132": 0.01, "H133": -0.12}, "work_function_eV": 3.91, "dipole_e_Å": 1.03, "other_bonds_since_the_reactants": "O96–Ru113 formed"}, {"state": "the leaving gas", "is": "a molecule of C₈H₁₀", "bonded_neighbours_Å": {"C116": "C117 1.39, C121 1.39, C115 1.50", "C117": "H127 1.09, C118 1.39, C116 1.39", "C118": "H128 1.08, C117 1.39, C119 1.39", "C119": "H129 1.08, C118 1.39, C120 1.39", "C120": "H130 1.08, C121 1.39, C119 1.39", "C121": "H131 1.09, C120 1.39, C116 1.39"}, "bader_charges_e": {"C116": -0.01, "C117": -0.03, "C118": -0.01, "C119": -0.01, "C120": -0.01, "C121": -0.03}, "homo_lumo_gap_eV": {"r²SCAN+rVV10": 5.24}}, {"state": "the settled product", "bonded_neighbours_Å": {"Ru113": "H133 1.59, H97 1.62, H132 1.64, O95 2.08, O91 2.15, O96 2.34", "H132": "H97 0.98, Ru113 1.64", "H133": "Ru113 1.59"}, "bader_charges_e": {"Ru113": 0.81, "H132": -0.05, "H133": -0.22}, "work_function_eV": 3.87, "dipole_e_Å": 1.05}], "vibrations_at_its_top": {"method": "r²SCAN+rVV10, harmonic, with imaginary wavenumbers written as negative", "moving_atoms": "C8H12", "zero_point_energy_less_the_reactants_eV": 0.05, "wavenumbers_per_cm": [4290, 3170, 3151, 3146, 3140, 3113, 3099, 3098, 3059, 3022, 3018, 1605, 1562, 1501, 1491, 1484, 1477, 1461, 1394, 1381, 1344, 1332, 1269, 1210, 1199, 1175, 1109, 1072, 1045, 1024, 987, 968, 960, 936, 901, 869, 793, 775, 745, 696, 613, 567, 508, 474, 389, 367, 349, 325, 253, 237, 222, 173, 149, 128, 112, 72, 55, 48, 23, -177]}, "positions_Å": {"saddle 1": "O95 7.70 1.53 15.36; O96 5.21 2.94 15.31; H97 6.80 3.09 17.27; Ru113 6.17 1.76 16.79; C114 6.52 2.71 21.61; C115 5.76 2.84 20.29; C116 5.84 1.58 19.48; C117 7.03 1.31 18.72; C118 7.09 0.11 17.96; C119 6.08 -0.89 18.12; C120 4.96 -0.62 18.86; C121 4.83 0.64 19.50; H122 6.10 1.91 22.22; H123 7.57 2.47 21.44; H124 6.47 3.64 22.18; H125 6.18 3.67 19.71; H126 4.71 3.08 20.49; H127 7.93 1.88 18.91; H128 8.05 -0.14 17.51; H129 6.16 -1.85 17.62; H130 4.17 -1.36 18.96; H131 3.92 0.86 20.05; H132 4.04 3.02 17.75; H133 3.57 2.53 17.43", "the surface after the step": "O91 5.21 0.04 15.32; O95 7.70 1.48 15.32; O96 5.19 2.95 15.32; H97 6.79 2.73 17.53; Ru113 5.94 1.65 16.75; H132 5.36 2.66 17.78; H133 4.59 1.46 17.53"}}, {"sort": "scission of its H–H bond across the fragment's bond to the face", "equation": "RuH(PhEt)* + H₂ → RuH₂(PhEt)* + H*, with that H on an atom that held the fragment", "reacting_bonds": {"where_the_path's_search_began": "with its hydrogen going to an O atom bonded to one Ru and three Ti", "bonds_to_form": ["H133–O91", "Ru113–H132"], "bonds_to_break": ["H132–H133"], "bonds_free_to_break_or_stay": ["Ru113–O91"]}, "outcome": "Two saddles were found on the path.", "values": [{"quantity": "barrier, from the bound molecule to the highest later saddle", "eV": {"r²SCAN+rVV10": 0.27, "optB88-vdW": 0.25, "rev-vdW-DF2": 0.23, "RPBE": 0.23}, "agreement": "The slab's 3 methods with dispersion span 0.04 eV, or 15% of r²SCAN+rVV10's value."}, {"quantity": "energy of the highest later saddle, from the reactants apart", "eV": {"r²SCAN+rVV10": -0.23, "optB88-vdW": -0.11, "rev-vdW-DF2": -0.15, "RPBE": 0.08}, "agreement": "The slab's 3 methods with dispersion agree on the sign, and span 0.12 eV, or 52% of r²SCAN+rVV10's value. RPBE, without dispersion, has the opposite sign to r²SCAN+rVV10."}, {"quantity": "energy of an earlier saddle, which the molecule crosses as it binds, from the reactants apart", "eV": {"r²SCAN+rVV10": 0.12, "optB88-vdW": 0.13, "rev-vdW-DF2": 0.18, "RPBE": 0.29}, "agreement": "The slab's 3 methods with dispersion agree on the sign, and span 0.06 eV, or 50% of r²SCAN+rVV10's value. RPBE, without dispersion, has the same sign as r²SCAN+rVV10."}, {"quantity": "reaction energy with all the products on the surface, from the reactants apart", "eV": {"r²SCAN+rVV10": -0.45, "optB88-vdW": -0.31, "rev-vdW-DF2": -0.35, "RPBE": -0.15}, "agreement": "The slab's 3 methods with dispersion agree on the sign, and span 0.14 eV, or 31% of r²SCAN+rVV10's value. RPBE, without dispersion, has the same sign as r²SCAN+rVV10."}], "states": [{"state": "saddle 2", "is": "a saddle", "energy_eV": -0.23, "lengths_Å": {"H133–O91": 1.35, "Ru113–H132": 1.67, "H132–H133": 0.98, "Ru113–O91": 3.25}, "angles_deg": {"H132–H133–O91": 154, "Ru113–O91–H133": 21, "H133–H132–Ru113": 98, "O91–Ru113–H132": 41}, "imaginary_wavenumber_per_cm": 880, "bonded_neighbours_Å": {"O91": "Ti79 2.03, Ti77 2.04, Ti80 2.06", "Ru113": "H97 1.58, H132 1.67, C121 2.14, C120 2.15, C116 2.20, C117 2.26, C118 2.34, C119 2.35, O95 2.16", "H132": "H133 0.98, Ru113 1.67", "H133": "H132 0.98"}, "bader_charges_e": {"O91": -1.26, "Ru113": 0.76, "H132": -0.21, "H133": 0.34, "sum over the atoms from the gas": 0.13}, "work_function_eV": 2.73, "dipole_e_Å": 1.64}, {"state": "the path's end", "is": "a minimum", "energy_eV": -0.45, "lengths_Å": {"H133–O91": 1.0, "Ru113–H132": 1.62, "H132–H133": 1.47, "Ru113–O91": 3.44}, "bonded_neighbours_Å": {"O91": "H133 1.00, Ti79 2.09, Ti77 2.10, Ti80 2.11", "Ru113": "H97 1.58, H132 1.62, C121 2.13, C120 2.14, C116 2.20, C117 2.30, C119 2.33, C118 2.34, O95 2.18", "H132": "Ru113 1.62", "H133": "O91 1.00"}, "bader_charges_e": {"O91": -1.33, "Ru113": 0.68, "H132": -0.26, "H133": 0.59, "sum over the atoms from the gas": 0.33}, "work_function_eV": 3.34, "dipole_e_Å": 1.32}]}, {"sort": "transfer of its hydrogen to the fragment's PhEt", "equation": "RuH(PhEt)* + H₂ → RuH₂(PhEt·H)*", "reacting_bonds": {"where_the_path's_search_began": "with its hydrogen going to a C atom bonded to three C and one Ru", "bonds_to_form": ["H133–C116", "Ru113–H132"], "bonds_to_break": ["H132–H133"], "bonds_free_to_break_or_stay": ["Ru113–C116"]}, "outcome": "Three saddles were found on the path.", "values": [{"quantity": "barrier, from the bound molecule to the highest saddle", "eV": {"r²SCAN+rVV10": 0.84, "optB88-vdW": 0.77, "rev-vdW-DF2": 0.76, "RPBE": 0.85}, "agreement": "The slab's 3 methods with dispersion span 0.08 eV, or 10% of r²SCAN+rVV10's value."}, {"quantity": "energy of the highest saddle, from the reactants apart", "eV": {"r²SCAN+rVV10": 0.35, "optB88-vdW": 0.41, "rev-vdW-DF2": 0.37, "RPBE": 0.7}, "agreement": "The slab's 3 methods with dispersion agree on the sign, and span 0.06 eV, or 17% of r²SCAN+rVV10's value. RPBE, without dispersion, has the same sign as r²SCAN+rVV10."}, {"quantity": "largest rise to a saddle on the path itself, between the two states that give it in r²SCAN+rVV10", "definition": "The energy of saddle 3 less that of intermediate 3. It's the path's largest rise from a minimum to a later saddle.", "eV": {"r²SCAN+rVV10": 0.98, "optB88-vdW": 0.93, "rev-vdW-DF2": 0.89, "RPBE": 0.93}, "agreement": "The slab's 3 methods with dispersion span 0.09 eV, or 9% of r²SCAN+rVV10's value."}, {"quantity": "reaction energy with all the products on the surface, from the reactants apart", "eV": {"r²SCAN+rVV10": -0.22, "optB88-vdW": -0.17, "rev-vdW-DF2": -0.15, "RPBE": -0.08}, "agreement": "The slab's 3 methods with dispersion agree on the sign, and span 0.07 eV, or 32% of r²SCAN+rVV10's value. RPBE, without dispersion, has the same sign as r²SCAN+rVV10."}], "notes": ["Where two minima follow each other on the path, the saddle between them wasn't located. They can differ in conformation or in bonding."], "states": [{"state": "saddle 3", "is": "a saddle", "energy_eV": 0.35, "lengths_Å": {"H133–C116": 1.46, "Ru113–H132": 1.59, "H132–H133": 2.28, "Ru113–C116": 2.26}, "angles_deg": {"H132–H133–C116": 115, "Ru113–C116–H133": 51, "H133–H132–Ru113": 50, "C116–Ru113–H132": 111}, "imaginary_wavenumber_per_cm": 744, "bonded_neighbours_Å": {"Ru113": "H97 1.59, H132 1.59, H133 1.76, O91 2.11, C121 2.13, C120 2.16, C119 2.23, C116 2.26, C117 2.31, C118 2.35", "C116": "C117 1.45, C121 1.46, C115 1.52, Ru113 2.26", "H132": "Ru113 1.59", "H133": "Ru113 1.76"}, "bader_charges_e": {"Ru113": 0.81, "C116": -0.04, "H132": -0.18, "H133": 0.0, "sum over the atoms from the gas": -0.18}, "work_function_eV": 2.15, "dipole_e_Å": 1.94, "other_bonds_since_the_reactants": "O95–Ru113 parted"}, {"state": "the path's end", "is": "a minimum", "energy_eV": -0.22, "lengths_Å": {"H133–C116": 1.1, "Ru113–H132": 1.59, "H132–H133": 3.76, "Ru113–C116": 2.68}, "bonded_neighbours_Å": {"Ru113": "H97 1.57, H132 1.59, O91 2.06, C121 2.14, C120 2.16, C119 2.16, C118 2.34, C117 2.42", "C116": "H133 1.10, C121 1.51, C117 1.51, C115 1.55", "H132": "Ru113 1.59", "H133": "C116 1.10"}, "bader_charges_e": {"Ru113": 0.8, "C116": 0.07, "H132": -0.2, "H133": 0.04, "sum over the atoms from the gas": -0.16}, "work_function_eV": 3.09, "dipole_e_Å": 1.45, "other_bonds_since_the_reactants": "O95–Ru113 parted"}]}], "rates": {"about": "Rates are by transition-state theory, from each named method's energies on r²SCAN+rVV10's structures, with a value for each temperature. The spread is the range of the methods' logarithms. rev-vdW-DF2 and optB88-vdW are close kin, so their agreement shows little. Gases are ideal, with their translation, rigid rotation, symmetry number and spin. Calculated vibrations are r²SCAN+rVV10's harmonic ones, of the whole molecule and of the surface's light atoms that it engages. A small imaginary one counts as real, and any under 50 cm⁻¹ is raised to that. Estimated vibrations come from a rule of ours, which turns a gas's rigid motions into soft vibrations and is fitted to calculated ones, so their prefactors are only typical ones. On 919 calculated states, most of them outside that fit, it misses the free energy's thermal part by 12% on average (about 13-fold in a rate at 280 °C), and by far more with bulky ligands, so it's shifted to match a like calculated state where there is one. Where H₂ meets a precursor's fragment, the estimate for a top or an added product is instead the median of the like calculated ones, which misses those by 7% on average. Every site is taken to cover 0.2 nm², to match the calculated one, to ignore its neighbours and to trap each molecule that strikes it while it's empty. Desorption follows from that by detailed balance. Where an earlier saddle lies between the gas and the bound molecule, desorption has to cross that too. “At once” marks a constant over kT/h, about 10¹³ s⁻¹, where this theory fails and no spread is given. A reaction's rate is how fast an unreacted site is converted for good, if that were its only reaction. A product can fall back until its by-product leaves, or until a further step uses it up, which is assumed to take a second. Only the time that a site spends unreacted is counted, so a rate can exceed that step's. The rate includes the wait for a molecule, so it can't exceed the collisions, and methods that all reach that limit may still differ on the barrier. Tunnelling, other conformers and a weakly bound molecule's free gliding are left out, so the spread isn't the whole error. These are single steps on an ideal face, and not rates of growth.", "celsius": [150, 250, 350, 450], "log10_collisions_with_a_site_per_second": [5.3, 5.2, 5.2, 5.1], "the_whole_molecule": {"vibrations": "calculated", "entropy_of_adsorption_J_per_mol_K_at_250_C_and_1_bar": -129, "desorption": {"log10_prefactor_per_second_at_250_C": 14.8, "arrhenius_activation_energy_eV_at_250_C": {"r²SCAN+rVV10": 0.6, "rev-vdW-DF2": 0.54, "optB88-vdW": 0.47}, "log10_rate_constant_per_second": {"r²SCAN+rVV10": [7.7, 9.1, 10.7], "rev-vdW-DF2": [8.4, 9.6, 10.5, 11.1], "optB88-vdW": [9.3, 10.3, 11.1, 11.6]}}, "log10_share_of_sites_taken_if_it_did_not_react": {"r²SCAN+rVV10": [-5.8, -6.8, -7.4, -7.9], "rev-vdW-DF2": [-7.1, -7.8, -8.3, -8.6], "optB88-vdW": [-7.4, -8.0, -8.5, -8.8], "spread": [1.6, 1.2, 1.1, 0.9]}}, "reactions": [{"equation": "RuH(PhEt)* + H₂ → RuH(H₂)* + PhEt, with the co-reactant's H–H bond parted", "vibrations": "calculated and estimated", "over_its_transition_state_from_the_bound_molecule": {"log10_prefactor_per_second_at_250_C": 15.9, "arrhenius_activation_energy_eV_at_250_C": {"r²SCAN+rVV10": 1.36, "rev-vdW-DF2": 1.29, "optB88-vdW": 1.16}, "log10_rate_constant_per_second": {"r²SCAN+rVV10": [-0.2, 2.9, 5.0, 6.5], "rev-vdW-DF2": [0.6, 3.5, 5.5, 7.0], "optB88-vdW": [2.1, 4.7, 6.6, 7.9], "spread": [2.3, 1.8, 1.6, 1.4]}}, "log10_reverse_rate_constant_per_second": {"r²SCAN+rVV10": [1.3, 3.8, 5.4, 6.7], "rev-vdW-DF2": [2.6, 4.8, 6.3, 7.4], "optB88-vdW": [2.5, 4.7, 6.2, 7.3], "spread": [1.3, 1.0, 0.9, 0.7]}, "desorption_of_its_by_product": {"log10_prefactor_per_second_at_250_C": 16.6, "arrhenius_activation_energy_eV_at_250_C": {"r²SCAN+rVV10": 1.23, "rev-vdW-DF2": 1.05, "optB88-vdW": 1.23}, "log10_rate_constant_per_second": {"r²SCAN+rVV10": [2.0, 4.8, 6.7, 8.0], "rev-vdW-DF2": [4.0, 6.5, 8.1, 9.2], "optB88-vdW": [2.0, 4.8, 6.7, 8.0], "spread": [2.0, 1.7, 1.4, 1.2]}}, "log10_chance_that_a_colliding_molecule_reacts_before_it_leaves": {"r²SCAN+rVV10": [-11.4, -9.1, -7.6, -6.5], "rev-vdW-DF2": [-11.8, -9.5, -7.9, -6.8], "optB88-vdW": [-11.2, -8.8, -7.2, -6.1], "spread": [0.6, 0.7, 0.7, 0.7]}, "log10_rate_per_site_per_second_if_it_were_the_only_reaction": {"r²SCAN+rVV10": [-6.1, -3.9, -2.5, -1.4], "rev-vdW-DF2": [-6.5, -4.3, -2.7, -1.6], "optB88-vdW": [-5.9, -3.5, -2.0, -1.0], "spread": [0.6, 0.8, 0.7, 0.6]}}, {"equation": "RuH(PhEt)* + H₂ → RuH₂(PhEt)* + H*, with that H on an atom that held the fragment", "note": "By r²SCAN+rVV10 at 150 °C its product mostly falls back, so its rate rests on the assumed further step, and would be higher if that is quicker.", "vibrations": "calculated and estimated", "over_its_transition_state_from_the_bound_molecule": {"log10_prefactor_per_second_at_250_C": 13.3, "log10_rate_constant_per_second": {"r²SCAN+rVV10": [10.6, 11.1, 11.4, 11.7], "rev-vdW-DF2": [11.0, 11.4, 11.7, 12.0], "optB88-vdW": [10.7, 11.2, 11.5, 11.8], "spread": [0.4, 0.3, 0.3, 0.3]}}, "log10_rate_per_site_per_second_if_it_were_the_only_reaction": {"r²SCAN+rVV10": [-6.9, -7.6, -8.1, -8.5], "rev-vdW-DF2": [-8.0, -8.6, -8.9, -9.2], "optB88-vdW": [-8.6, -9.0, -9.3, -9.5], "spread": [1.7, 1.4, 1.2, 1.0]}}, {"equation": "RuH(PhEt)* + H₂ → RuH₂(PhEt·H)*", "note": "By r²SCAN+rVV10 at 150 °C its product mostly falls back, so its rate rests on the assumed further step, and would be higher if that is quicker.", "vibrations": "calculated and estimated", "over_its_transition_state_from_the_bound_molecule": {"log10_prefactor_per_second_at_250_C": 13.2, "log10_rate_constant_per_second": {"r²SCAN+rVV10": [3.9, 5.7, 6.9, 7.8], "rev-vdW-DF2": [4.9, 6.5, 7.5, 8.3], "optB88-vdW": [4.7, 6.3, 7.4, 8.2], "spread": [1.0, 0.8, 0.6, 0.5]}}, "log10_rate_per_site_per_second_if_it_were_the_only_reaction": {"r²SCAN+rVV10": [-9.7, -9.9, -10.1], "rev-vdW-DF2": [-10.5, -10.5, -10.5, -10.6], "optB88-vdW": [-10.3, -10.3, -10.4, -10.4]}}]}, "run_times": ["r²SCAN+rVV10 relaxation, with the learned potential PET-MAD choosing the steps, 16 runs (115 to 133 atoms): 186 to 1,955 s each on 16 vCPUs (AMD EPYC, Intel Xeon).", "r²SCAN+rVV10 single point, with a search for lower electronic states, 44 runs (115 to 133 atoms): 750 to 6,386 s each on 16 vCPUs (AMD EPYC, Intel Xeon).", "r²SCAN+rVV10 relaxation of a molecule in the DFT code, with the learned potential PET-MAD choosing the steps, 2 runs (2 to 18 atoms): 13 to 30 s each on 8 vCPUs (AMD EPYC).", "r²SCAN+rVV10 single point of a molecule in the DFT code, with a search for lower electronic states, 2 runs (2 to 18 atoms): 18 to 40 s each on 8 vCPUs (AMD EPYC).", "search for the step's paths with the learned potential PET-MAD and D3(BJ), 3 runs (133 atoms): 6,886 to 8,603 s each on 16 vCPUs (AMD EPYC).", "r²SCAN+rVV10 search for saddles and their ends in the DFT code, with the learned potential PET-MAD choosing the steps, 4 runs (133 atoms): 5,471 to 6,644 s each on 32 vCPUs (AMD EPYC, Intel Xeon).", "anneals by molecular dynamics, and relaxations with a learned potential, and not DFT, 4 runs (115 to 133 atoms): 18 to 62 s each on one shared H100.", "rev-vdW-DF2 single point of a molecule in the DFT code, with a search for lower electronic states, 2 runs (2 to 18 atoms): 10 to 36 s each on 8 vCPUs (AMD EPYC, Intel Xeon).", "optB88-vdW single point of a molecule in the DFT code, with a search for lower electronic states, 2 runs (2 to 18 atoms): 10 to 38 s each on 8 vCPUs (AMD EPYC, Intel Xeon).", "RPBE single point of a molecule in the DFT code, with a search for lower electronic states, 2 runs (2 to 18 atoms): 6 to 20 s each on 8 vCPUs (AMD EPYC, Intel Xeon).", "rev-vdW-DF2 single point, with a search for lower electronic states, 2 runs (115 to 131 atoms): 857 to 1,690 s each on 16 vCPUs (Intel Xeon).", "optB88-vdW single point, with a search for lower electronic states, 2 runs (115 to 131 atoms): 357 to 853 s each on 16 vCPUs (AMD EPYC, Intel Xeon).", "RPBE single point, with a search for lower electronic states, 2 runs (115 to 131 atoms): 441 to 769 s each on 16 vCPUs (Intel Xeon).", "rev-vdW-DF2 single points on 5 structures in the DFT code, with a search for lower electronic states (133 atoms): 2,044 s on 32 vCPUs (Intel Xeon).", "optB88-vdW single points on 5 structures in the DFT code, with a search for lower electronic states (133 atoms): 1,216 s on 32 vCPUs (AMD EPYC).", "RPBE single points on 5 structures in the DFT code, with a search for lower electronic states (133 atoms): 1,325 s on 32 vCPUs (Intel Xeon).", "r²SCAN+rVV10 relaxation, with the learned potential PET-MAD choosing the steps (133 atoms): 524 s on 32 vCPUs (AMD EPYC).", "r²SCAN+rVV10 single point, with a search for lower electronic states (133 atoms): 267 s on 32 vCPUs (AMD EPYC).", "rev-vdW-DF2 single points on 6 structures in the DFT code, with a search for lower electronic states, 2 runs (133 atoms): 1,353 to 1,578 s each on 32 vCPUs (AMD EPYC).", "optB88-vdW single points on 6 structures in the DFT code, with a search for lower electronic states, 2 runs (133 atoms): 1,452 to 1,976 s each on 32 vCPUs (AMD EPYC).", "RPBE single points on 6 structures in the DFT code, with a search for lower electronic states, 2 runs (133 atoms): 1,355 to 1,508 s each on 32 vCPUs (AMD EPYC).", "rev-vdW-DF2 single points on 8 structures in the DFT code, with a search for lower electronic states (133 atoms): 9,936 s on 16 vCPUs (Intel Xeon).", "optB88-vdW single points on 8 structures in the DFT code, with a search for lower electronic states (133 atoms): 10,180 s on 16 vCPUs (Intel Xeon).", "RPBE single points on 8 structures in the DFT code, with a search for lower electronic states (133 atoms): 9,746 s on 16 vCPUs (Intel Xeon).", "r²SCAN+rVV10 force constants by finite differences in the DFT code, 10 runs (131 to 133 atoms): 697 to 4,879 s each on 16 vCPUs (AMD EPYC, Intel Xeon).", "r²SCAN+rVV10 force constants by finite differences in the DFT code (2 atoms): 25 s on 8 vCPUs (AMD EPYC)."]}